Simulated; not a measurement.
{"formula": "La8CoNi2Ru", "space_group": "P2/m", "property": "optical response and colour of a metal", "method": {"name": "r²SCAN", "program": "dft", "known_error": "In our tests on 21 metals, its reflectance near 633 nm missed the measured one by 4 percentage points in the median, but by 19 to 28 in copper, TiN and AuAl₂, and in an earlier test by 38 in VN."}, "notes": ["The spectrum is that of independent particles, without local fields or spin–orbit coupling. The free electrons' damping isn't calculated, but taken as 0.1 eV. The transitions between bands are smeared by 0.1 eV, and their lifetimes, which would smooth peaks and dips, are left out.", "A reflectance is a flat surface's at normal incidence, and the colour is that of its mirror reflection in daylight. They and ε are means over polarisations. The film is free-standing and has that mean ε, and the sunlight is AM1.5G. The sphere is far smaller than the wavelength, and a value for a range is a mean over photon energy.", "r²SCAN misplaces the f levels of La, so the transitions from or to them are unreliable.", "The lowest plasmon is taken as the first energy at which ε₁ rises through zero with an ε₂ under 2, or under 5 if that zero is sharp. The strongest peak of energy loss can lie far higher. Over 8 eV ε₁ often grazes zero, so the plasmon can be many eV wide, and another zero could have counted. Its energy hasn't been tested against measurement.", "The remaining notes are on the crystal's structure and ground state.", "r²SCAN puts the magnetic metals Cr, Fe and Co too low in energy beside many of their compounds, so one that has been made can seem unstable, most of all where that element is among its competing phases."], "structure": {"cell": {"a": 6.439, "b": 8.438, "c": 6.804, "beta": 92.66}, "sites": [["La", "2m", 0.3709, 0, 0.2607], ["La", "2n", 0.3737, 0.5, 0.2603], ["La", "4o", 0.1365, 0.2439, 0.7785], ["Co", "1a", 0, 0, 0], ["Ni", "2l", 0.5, 0.2495, 0.5], ["Ru", "1b", 0, 0.5, 0]], "relaxed_in": "r²SCAN", "starting_structure": "a calculated one from the Alexandria database"}, "values": {"unscreened_plasma_energy_of_free_electrons_eV": 2.43, "least_unscreened_plasma_energy_over_polarisations_eV": 2.08, "polarisation_of_plasmon_and_onset": "in the direction in which the crystal conducts best", "lowest_plasmon_eV": 9.83, "interband_onset_eV": null, "reflectance_percent": {"450 nm": 52, "550 nm": 53, "633 nm": 52, "650 nm": 52}, "permittivity_at_633_nm": {"ε1": 1.2, "ε2": 19}, "interband_ε2": {"0.5 eV": 46, "0.75 eV": 38, "1 eV": 38, "1.25 eV": 32, "1.5 eV": 26, "2 eV": 19, "3 eV": 15, "5 eV": 4.9}, "colour_CIELAB": {"L*": 78, "a*": 0, "b*": 0, "C*": 0}, "sunlight_absorbed_by_an_opaque_piece_percent": 43, "daylight_through_a_10_nm_film_percent": 24, "width_of_hyperbolic_range_eV": 0.0, "absorption_of_a_small_sphere_in_water_um2_per_um3": {"400 to 700 nm": 15, "700 to 1350 nm": 5.1}, "mean_interband_ε2_from_800_to_2500_nm": 35}, "ground_state": {"method": "r²SCAN", "program": "dft", "energy_above_hull_meV_per_atom": 69, "magnetic_order": "none"}, "notes_on_the_results": {"notes": ["The free electrons' plasma energy is 2.43 eV (2.8 at 21° from a, 2.4 along b and 2.1 at 19° from c). The plasmon is given for light polarised in the direction in which the crystal conducts best. That polarisation's ε₁ first rises through zero at 0.85 eV, but with an ε₂ of 31 that is too damped to count as a plasmon. The lowest zero that is sharp, or has little loss, is the plasmon at 9.83 eV.", "For light polarised in the direction in which the crystal conducts best, the ε₂ of the transitions between bands is already over 1 at 0.3 eV, the lowest energy that is looked at, so no onset is given. A clear window, in which it stays under 1 just above the plasmon, is looked for only where the plasmon lies under 5 eV.", "At 633 nm, by axis, ε is −0.24 + 18i along b, 0.14 + 21i at 13° from c and 3.6 + 18i at 11° from a. Depending on the polarisation, the reflectance runs from 49 to 55%, a contrast of 5 points by the unrounded values.", "The absorption of a small sphere of it in water has no strong, clear peak between 0.5 and 5 eV, but rises to 108 μm² per μm³ by 5 eV. The sphere's plasmon needs ε₁ near −3.5 and a small ε₂.", "From 1.06 eV to 2.51 eV, ε₁ is negative for one polarisation and positive for another, and that is the widest of several such stretches. But to count as hyperbolic it has to be larger in size than ε₂ in both, and no such range is 0.05 eV wide. Within that stretch it comes nearest at 1.38 eV, where ε is −10 + 33i along b and 10 + 31i at 13° from c."]}, "run_times": {"this_property": ["r²SCAN single point with independent-particle optics (12 atoms, 168 k-points, 84-point k-mesh for the optics, 296 bands, k·p interpolation between the k-points): 2.3 min on 16 vCPUs (AMD EPYC)."]}}